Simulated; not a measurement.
{"formula": "CuFe2Cl8", "space_group": "C2/m", "property": "altermagnetism and spin splitting", "method": {"name": "r²SCAN+U+rVV10 (U = 3 eV on Cu and 2.5 eV on Fe)", "program": "dft", "known_error": "Its classing of a given order agreed with a second analysis for all 137 antiferromagnets in our tests, so it is as sure as the calculated order and structure."}, "notes": ["The remaining notes are on the crystal's structure and ground state.", "In our tests on five chlorides and bromides, the gap in r²SCAN with a U was up to 1.5 eV too narrow.", "r²SCAN+U+rVV10 can choose the wrong magnetic order, or give one to a crystal that really has none.", "Where Cu is beyond divalent, the gap and the moments can be false: r²SCAN with a U gave both to LaCuO₃, whose films are paramagnetic metals (Wang et al., arXiv:2504.07369, 2025)."], "caution": "The crystal's structure or ground state is in some doubt; see the notes after the results.", "structure": {"cell": {"a": 12.444, "b": 7.391, "c": 5.946, "beta": 96.35}, "sites": [["Cu", "2a", 0, 0, 0], ["Fe", "4i", 0.1709, 0, 0.6237], ["Cl", "4i", 0.1573, 0, 0.2404], ["Cl", "4i", 0.342, 0, 0.7225], ["Cl", "8j", 0.0861, 0.2316, 0.7642]], "relaxed_in": "r²SCAN+U+rVV10 (U = 3 eV on Cu and 2.5 eV on Fe)", "starting_structure": "a calculated one from the Alexandria database"}, "values": {"is_altermagnet": false, "largest_spin_moment_within_a_sphere_μB": 3.84}, "ground_state": {"method": "r²SCAN+U+rVV10", "program": "dft", "energy_above_hull_meV_per_atom": 88, "magnetic_order": "antiferromagnetic"}, "notes_on_the_results": {"notes": ["In the calculated order, spins are opposed in all of the Cu–Fe pairs at 3.25 Å and in all at 4.07 Å. The real crystal's pattern can be another.", "It isn't an altermagnet, since a translation takes one spin's atoms to the other's, which makes the two spins' bands the same at every k-point. None of the orders that were searched is one.", "The remaining notes are on the crystal's structure and ground state.", "The crystal's relaxation moved far from the starting structure.", "Started from a learned potential's guess instead, DFT relaxes the crystal into another form, with space group C2/m and 25.39 Å³ per atom, which is 18 meV per atom lower.", "Another structure of this formula, one from Alexandria in space group C2/m too but with its atoms arranged differently, lies 18 meV per atom below the crystal."]}}